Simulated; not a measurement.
{"formula": "NbSe4", "space_group": "P4/mcc", "property": "optical response and colour of a metal", "method": {"name": "r²SCAN", "program": "dft", "known_error": "In our tests on 21 metals, its reflectance near 633 nm missed the measured one by 4 percentage points in the median, but by 19 to 28 in copper, TiN and AuAl₂, and in an earlier test by 38 in VN."}, "notes": ["The spectrum is that of independent particles, without local fields or spin–orbit coupling. The free electrons' damping isn't calculated, but taken as 0.1 eV. The transitions between bands are smeared by 0.1 eV, and their lifetimes, which would smooth peaks and dips, are left out.", "A reflectance is a flat surface's at normal incidence, and the colour is that of its mirror reflection in daylight. They and ε are means over polarisations. The film is free-standing and has that mean ε, and the sunlight is AM1.5G. The sphere is far smaller than the wavelength, and a value for a range is a mean over photon energy.", "The lowest plasmon is taken as the first energy at which ε₁ rises through zero with an ε₂ under 2, or under 5 if that zero is sharp. The strongest peak of energy loss can lie far higher."], "caution": "The crystal's structure or ground state is in some doubt; see the notes after the results.", "values": {"unscreened_plasma_energy_of_free_electrons_eV": 2.84, "least_unscreened_plasma_energy_over_polarisations_eV": 2.19, "polarisation_of_plasmon_and_onset": "along c", "lowest_plasmon_eV": 1.17, "interband_onset_eV": null, "width_of_clear_window_above_plasmon_eV": 0.12, "reflectance_percent": {"450 nm": 40, "550 nm": 36, "633 nm": 37, "650 nm": 36}, "permittivity_at_633_nm": {"ε1": 12, "ε2": 9.8}, "interband_ε2": {"0.5 eV": 13, "0.75 eV": 2.8, "1 eV": 1.3, "1.25 eV": 3.0, "1.5 eV": 11, "2 eV": 10, "3 eV": 12, "5 eV": 11}, "colour_CIELAB": {"L*": 67, "a*": 2, "b*": -4, "C*": 4}, "sunlight_absorbed_by_an_opaque_piece_percent": 61, "daylight_through_a_10_nm_film_percent": 37, "width_of_hyperbolic_range_eV": 0.33, "absorption_of_a_small_sphere_in_water_um2_per_um3": {"400 to 700 nm": 7.7, "700 to 1350 nm": 6.4}, "mean_interband_ε2_from_800_to_2500_nm": 4.8}, "structure": {"cell": {"a": 5.951, "c": 6.445}, "sites": [["Nb", "2a", 0, 0, 0.25], ["Se", "8m", 0.1344, 0.3367, 0]], "relaxed_in": "r²SCAN", "starting_structure": "a calculated one from the Materials Project"}, "ground_state": {"method": "r²SCAN", "program": "dft", "energy_above_hull_meV_per_atom": 49, "magnetic_order": "none"}, "notes_on_the_results": {"notes": ["The free electrons' plasma energy is 2.84 eV (2.2 across c and 3.8 along c). The plasmon is given for light polarised along c, where the crystal conducts best. With the transitions between bands, the lowest plasmon lies at 1.17 eV, where that polarisation's ε₁ rises through zero and ε₂, with the free electrons' part, is 1.5. By axis, the lowest plasmons are: none under 8 eV (a zero at 0.68 eV is too damped) across c and 1.17 eV along c.", "Up to 8 eV, the mean ε₂ of the transitions between bands has a local peak of 17 at 3.8 eV. For light polarised along c, the ε₂ of the transitions between bands is already over 1 at 0.3 eV, the lowest energy that is looked at, so no onset is given. But it falls under 1 higher up. Counting only energies below 5 eV, it stays there longest from 0.71 eV, and that stretch ends at 1.29 eV. It stays under 1 from the plasmon up to 1.29 eV, which is a clear window of 0.12 eV.", "At 633 nm, by axis, ε is 15 + 13i across c and 7.1 + 3.7i along c. Depending on the polarisation, it reflects 43% across c and 24% along c, a contrast of 19 points.", "Between 0.5 and 5 eV, a small sphere of it in water absorbs with its most prominent peak at 1.04 eV, where its cross-section for each volume is 22 μm² per μm³ and ε is −3.4 + 1.7i for the polarisation that absorbs most. By 5 eV that cross-section has risen further, to 49. The sphere's plasmon needs ε₁ near −3.5 and a small ε₂.", "From 0.77 eV to 1.10 eV the crystal is hyperbolic: ε₁ is negative for one polarisation and positive for another, and in both larger in size than ε₂. The loss matters least at 0.91 eV, where ε is 9.7 + 2.8i across c and −8.0 + 2.4i along c. Its lower end is set by the positive ε₁, and just beyond it ε is 4.2 + 4.7i across c. Its upper end is set by the negative ε₁, and just beyond it ε is −1.4 + 1.5i along c.", "The remaining notes are on the crystal's structure and ground state.", "Another structure of this formula, one from the Materials Project in space group P4/ncc, lies 10 meV per atom below the crystal."]}, "run_times": {"this_property": ["r²SCAN single point with independent-particle optics (10 atoms, 250 k-points, 153 bands, k·p interpolation between the k-points): 87 s on 4 vCPUs (AMD EPYC)."]}}